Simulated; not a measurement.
{"fragment": "NHNH", "formula": "H2N2", "covered_by": "F*, 12 in the cell, or 11.9 a nm²", "face": "Rh(111)", "about": "Part of a network of reactions for the thermal atomic layer deposition of Rh on itself. The slab was cut from the crystal at rev-vdW-DF2's lattice (a = 3.811 Å), and is 6.6 Å thick, with its lowest 50% of atoms held. In rev-vdW-DF2's tests of this slab with Cl, CO and an adatom, a finer k-mesh than the energies' moved an energy of adsorption by up to 0.01 eV (0.6%), a wider cell (where the site was the same) by 0.04 eV (2.1%), and more held layers by 0.06 eV (3.0%), where the percentages are of those energies' mean size. The clean slab has no moment in rev-vdW-DF2, but r²SCAN+rVV10 has a magnetic state that is 3 meV an atom lower, which isn't used.", "method": "Plane-wave PAW DFT in our DFT code. rev-vdW-DF2 made the structures and vibrations, from starts that learned potentials proposed, and r²SCAN+rVV10, optB88-vdW and RPBE are single points on those structures. optB88-vdW is close kin to rev-vdW-DF2, so their agreement shows little. RPBE has no dispersion, so it binds large fragments too weakly, to the slab and to each other. A star marks what is adsorbed. Energies are electronic, with no zero-point energy unless they say so. PET-MAD ran with D3 dispersion. The slab is Rh64, with its lowest 32 atoms held, in a cell of 1.01 nm² by 22.5 Å, with a dipole correction. Its k-mesh is 2×2 shifted for structures and 3×3 shifted for energies, which are extrapolated from a Gaussian smearing of 0.2 eV. Each energy had a search for lower electronic states. rev-vdW-DF2's also tested for a magnet, and the other methods have spin only where it found one. In a bond or a structure the slab's atoms are marked (s) and the layer's (l), and z is from the slab's highest atom under the layer alone. Atoms count as bonded within 1.22 times the sum of their covalent radii plus 0.1 Å, and hollows of different stacking aren't told apart. Wavenumbers are with the slab held still, so by the reduced mass the stretch of a bond to one of its atoms is too low, by up to about half where that atom is much the lighter. The layer is held still too, so the stretch of a heavy atom's bond to one of its light atoms can be several times too low. The layer's copies are spectators, and whatever the equation names is added to them. Every structure has that same count, which stay whole on the slab but are arranged anew, and its energy is taken against the layer alone, as its own search arranged it, which needn't be the lowest way. What is added can squeeze the spectators into the rest of a small cell, which can cost more than on a wide face at this coverage. Only a metal atom that is added, bare or in a complex, may bond to spectators, and not if one of its ligands is their like. Any other bond to one counts as another species, and so as another step. Whether such a layer would form, or last at a process's temperature, isn't tested here.", "the_layer_alone_in_rev-vdW-DF2": {"copies_by_their_bonds": {"F to 2 Rh": 6, "F to 1 Rh": 4, "F to 3 Rh": 2}}, "known_errors": ["Against 9 binding energies of H, O and small molecules on Ru, Rh and Ir, derived from measurements, the mean absolute error was 0.33 eV (29% of the mean size) in rev-vdW-DF2, 0.49 (43%) in r²SCAN+rVV10, 0.33 (29%) in optB88-vdW and 0.29 (25%) in RPBE. In rev-vdW-DF2, all of them were too strong. RPBE's error is mostly that of NH₃ and two alkanes, which it binds too weakly or not at all. In rev-vdW-DF2, 7 differences between them of over 0.2 eV (0.61 on average) were 25% off, and 100% had the right sign. So rev-vdW-DF2 missed our pass mark (0.2 eV and 25%, with differences under 50% off and 85% right in sign). Trends between faces are barely tested. No measured case had a halogen, a precursor or a large ligand, or was on Mo or a compound.", "That check is of clean faces. Among spectators only two values were checked, water's binding among O on Ru and CO's barrier to burning among O on Rh (with 0.44 of a layer, against the measured 0.5), and the mean absolute error was 0.18 eV (20% of the mean size) in rev-vdW-DF2, 0.33 (37%) in r²SCAN+rVV10, 0.18 (21%) in optB88-vdW and 0.27 (30%) in RPBE. These are too few for a pass.", "A lower arrangement may exist. A fragment that is no step's reactant has seldom had such a start.", "Of 161 random states and tops on covered faces, a search twice as long from another seed found one lower by over 0.1 eV for 29 (18%), by 1.12 eV at most, and only a higher one for 25. It found one for 1 of the 2 that had none.", "In 14 random cases with no spin in the narrower cells, VASP's r²SCAN+rVV10 gave the saddles' heights over their two ends within 0.008 eV of this program's on average (1.0% of their mean size), and 0.04 eV at worst."], "search": "The learned potential PET-MAD relaxed 56 starts, and then 32 changes to the lowest. Some were set aside, as it bonded to a spectator (17 starts); a spectator rose out of contact with the slab (1 start). Another learned potential relaxed the lowest again. DFT relaxed 4 of the proposed structures.", "reaction": "NHNH(g) → NHNH*", "its_energy_eV": {"covered": {"rev-vdW-DF2": -2.45, "r²SCAN+rVV10": -2.62, "optB88-vdW": -2.45, "RPBE": -1.5, "range": "1.12 eV, 50% of their mean size (0.17 eV without RPBE)", "signs": "agree"}, "clean": {"rev-vdW-DF2": -2.01, "r²SCAN+rVV10": -2.26, "optB88-vdW": -1.94, "RPBE": -1.08}}, "rise_from_the_clean_face_eV": {"rev-vdW-DF2": -0.44, "r²SCAN+rVV10": -0.36, "optB88-vdW": -0.52, "RPBE": -0.42, "range": "0.16 eV, 37% of their mean size (0.16 eV without RPBE)", "signs": "agree"}, "in_rev-vdW-DF2": {"bonded": "N to 1 Rh", "bonded_on_the_clean_face": "N to 1 Rh; N to 2 Rh", "bonds_to_the_slab_Å": {"N1–Rh(s)": [2.05]}, "own_bonds_Å": {"N1–H2": 1.09, "N1–N3": 1.2, "N3–H4": 1.08}, "bader_charge_e": 0.54, "bader_charges_e": {"N1": -0.34, "H2": 0.54, "N3": -0.19, "H4": 0.53}, "work_function_eV": {"the_layer_alone": 8.14, "with_it": 7.55}, "wavenumbers_cm-1": "123 248 268 292 472 771 1129 1264 1305 1722 2356 2540", "to_the_nearest_spectators_Å": ["H2–F(l) 1.48", "H4–F(l) 1.53", "N1–F(l) 2.66"], "structure_Å": "N1 0.00 0.00 2.12; H2 -0.55 -0.92 2.31; N3 0.42 0.66 3.03; H4 0.94 1.56 2.73; Rh(s) 0.10 0.20 0.09; F(l) -1.37 -2.09 1.91; F(l) 1.38 2.76 1.90; F(l) 1.40 -2.25 1.88"}, "run_times": ["a search for a fragment's layers with the learned potential PET-MAD (88 atoms): 1,709 s on 16 vCPUs (AMD EPYC).", "anneals by molecular dynamics, and relaxations with a learned potential, and not DFT (76 atoms): 104 s on one shared H100.", "relaxations with a learned potential, and not DFT, 2 runs (76 to 80 atoms): 1 to 2 s each on one shared H100.", "rev-vdW-DF2 relaxation of a slab in our DFT code, 8 runs (76 to 80 atoms): 58 to 454 s each on 16 vCPUs (AMD EPYC, Intel Xeon).", "rev-vdW-DF2 single point on a slab in our DFT code, with a search for lower electronic states, 3 runs (76 to 80 atoms): 21 to 777 s each on 16 vCPUs (AMD EPYC, Intel Xeon).", "a search for a fragment's poses with the learned potential PET-MAD (68 atoms): 96 s on 16 vCPUs (AMD EPYC).", "a search for a fragment's poses among spectators with the learned potential PET-MAD (80 atoms): 512 s on 16 vCPUs (AMD EPYC).", "r²SCAN+rVV10 single point on a slab in our DFT code, with a search for lower electronic states, 2 runs (76 to 80 atoms): 120 to 228 s each on 16 vCPUs (AMD EPYC, Intel Xeon).", "optB88-vdW single point on a slab in our DFT code, with a search for lower electronic states, 2 runs (76 to 80 atoms): 36 to 38 s each on 16 vCPUs (AMD EPYC).", "RPBE single point on a slab in our DFT code, with a search for lower electronic states, 2 runs (76 to 80 atoms): 35 to 49 s each on 16 vCPUs (AMD EPYC).", "rev-vdW-DF2 force constants of an adsorbate by finite differences in our DFT code (80 atoms): 576 s on 16 vCPUs (Intel Xeon)."]}